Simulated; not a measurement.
{"formula": "SrAg2O3", "space_group": "Pmmn", "property": "orbital make-up of the electronic states", "method": {"name": "r²SCAN, with Löwdin's projections of the states", "program": "our DFT code", "known_error": "In our tests on 61 crystals, our DFT code and VASP agreed within 0.05 eV on a centre and 1 point on a share nine times in ten, but another choice of orbitals often changes a share by 10 to 60% of itself, and typically moves a centre by 0.1 eV, or by 0.3 for an early metal's d and 0.7 for a metal's p."}, "notes": ["Our DFT code projects the states on free atoms' orbitals, made orthogonal by Löwdin's method, and our own script averages over energy, so counts and shares are approximate.", "A shell's centre is the mean energy of the middle 80% of its filled states, over all its element's atoms, and its marks are the means around their 10% and 90% points. Its count includes its share of the bonds, so a formally empty shell has one too.", "What a shell has below the lowest energy that is counted, as in the 2s bands of N, O and F, is left out, so its count can be short.", "Energies are from the Fermi level, and states are counted down to −12 eV. A shell may have gaps between its marks, so its centre is a mean and needn't be a level. Weight in a distant band can pull a mark far out, and the centre too.", "Densities of states are of both spins, and are converged to about 5%, except beside narrow peaks and in dips. Those at the Fermi level are averaged over about 0.1 eV, so beside a steep edge they take in its tail.", "The rest of the states lies in shells that aren't named, such as most elements' outer s, or in no orbital, as between the atoms. Most metals' empty p shells aren't projected on, so their neighbours' counts and shares take in part of that weight.", "The empty d shell of Sr is projected on for the shares, and not for the counts.", "The d shell of Sr is wide enough to take in part of the neighbours' states, so its weight at the Fermi level can be too high."], "caution": "The crystal's structure or ground state is in some doubt; see the notes after the results.", "values": {"filled_shells": {"Ag 4d": {"electrons_per_atom": 9.4, "centre_eV": -4.03, "lower_mark_eV": -5.7, "upper_mark_eV": -1.8}, "O 2p": {"electrons_per_atom": 5.1, "centre_eV": -3.17, "lower_mark_eV": -5.8, "upper_mark_eV": -1.3}}, "states_at_the_fermi_level_per_eV_per_atom": 0.24, "mean_states_per_eV_per_atom_in_ranges_from_the_fermi_level": {"−1.5 to 0 eV": 0.37, "−0.3 to 0 eV": 0.23, "0 to 0.3 eV": 0.26, "0 to 1.5 eV": 0.22}, "shares_at_the_fermi_level_percent": {"O 2p": 54, "Ag 4d": 38, "Sr 4d": 2, "the rest": 6}, "states_at_the_fermi_level_per_eV_per_atom_of_its_element": {"Ag 4d": 0.27, "Sr 4d": 0.027, "O 2p": 0.26}}, "structure": {"origin_choice": 2, "cell": {"a": 4.491, "b": 10.794, "c": 3.802}, "sites": [["Ag", "4e", 0.25, 0.584, 0.1433], ["Sr", "2a", 0.25, 0.25, 0.3601], ["O", "2b", 0.25, 0.75, 0.4099], ["O", "4e", 0.25, 0.0866, 0.8769]], "relaxed_in": "r²SCAN", "starting_structure": "a calculated one from the Alexandria database"}, "ground_state": {"method": "r²SCAN", "program": "our DFT code", "energy_above_hull_meV_per_atom": 73, "magnetic_order": "none"}, "notes_on_the_results": {"notes": ["Within 1.5 eV of the Fermi level the density of states, per eV and atom and averaged over about 0.1 eV, is highest (1.77) at the lower end of that range. Within 1.5 eV of the Fermi level it is lowest (0.000) at the upper end of that range.", "The remaining notes are on the crystal's structure and ground state.", "Learned potentials relaxed some other structures of this formula and put them higher, and DFT didn't calculate them, so one may still be lower.", "By the formula's charges, there are holes on its Ag or its anions, which r²SCAN may spread too far. So the real crystal may have moments or a gap, as most other salts with such holes do in our calculations."]}, "run_times": {"this_property": ["Our DFT code, r²SCAN single point with density of states, 2 runs (12 atoms, 288 k-points, 1,530-point k-mesh for the density of states): 24 to 30 s each on 16 vCPUs (AMD EPYC).", "Of these, the runs added for the analysis of the shells (methods run: r²SCAN) used 6.4 vCPU-minutes.", "Of these, the runs added for the analysis of the Fermi level (methods run: r²SCAN) used 8.0 vCPU-minutes.", "A calculation may also rest on runs that weren't added for it."]}}